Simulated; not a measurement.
{"formula": "Lu2S3", "space_group": "R-3c", "property": "band gap under pressure", "method": {"name": "r²SCAN, from cells of slightly less and more volume with the shape and atoms relaxed, at 0 K", "program": "dft", "known_error": "In our tests of r²SCAN on nine mostly stiff crystals without moments, the gap's dE/d ln V was on average 1.0 eV from the measured one and its dE/dP 7 meV per GPa, though a soft crystal's error per GPa can be many times that."}, "notes": ["The remaining notes are on the crystal's structure and ground state.", "A real form can lie above another if it is made at high pressure or temperature. DFT can also misrank two forms, as r²SCAN puts rutile above anatase, and hcp Co above bcc.", "The gap in r²SCAN is typically 20 to 30% too narrow, by our tests."], "structure": {"cell": {"a": 6.715, "c": 18.195}, "sites": [["Lu", "12c", 0, 0, 0.1512], ["S", "18e", 0.3045, 0, 0.25]], "relaxed_in": "r²SCAN", "starting_structure": "a calculated one from the Materials Project"}, "values": {"gap_slope_with_pressure_meV_per_GPa": -26.5, "gap_slope_with_log_volume_eV": 2.17, "least_direct_gap_slope_with_log_volume_eV": 1.84, "hydrostatic_bulk_modulus_GPa": 81.8}, "ground_state": {"method": "r²SCAN", "program": "dft", "energy_above_hull_meV_per_atom": 16, "band_gap_eV": 2.86, "magnetic_order": "none"}, "notes_on_the_results": {"notes": ["With 2% less and more volume (steps of 0.02 in ln V), and the shape and atoms relaxed, the pressure changes by +1.70 and −1.57 GPa, which is a bulk modulus of 81.8 GPa. Each 1% of volume changes a by 0.31% and c by 0.37%.", "The r²SCAN gap changes by −45 meV when squeezed and by +41 meV when stretched, so dE/d ln V is 2.17 eV and dE/dP is −26.5 meV per GPa.", "The least direct gap changes by −39 meV when squeezed and by +35 meV when stretched, so its dE/d ln V is 1.84 eV and its dE/dP is −22.5 meV per GPa.", "The remaining notes are on the crystal's structure and ground state.", "The crystal lies 16 meV per atom above another structure of this formula, one built by analogy with a form of Sc₂S₃, in space group Fddd."]}, "run_times": {"this_property": ["r²SCAN relaxation in a fixed cell, 5 runs (10 atoms, 196 k-points): from 7 s (1 step) to 19 s (4 steps) on 16 vCPUs (AMD EPYC), summing to 62 s.", "r²SCAN single point with band energies, 3 runs (10 atoms, 50 k-points, bands at 28 k-points): 9 to 10 s each on 4 vCPUs (AMD EPYC), summing to 29 s.", "Together these used 18 vCPU-minutes."]}}